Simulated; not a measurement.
{"reaction": "GeH3(NiPr2) → GeH3(NHiPr) + propene", "what": "Loss of an alkene from NiPr2 in (diisopropylamino)germane, in the gas", "ligands": {"NiPr2": "diisopropylamido", "NHiPr": "isopropylamido"}, "about": "Each species is calculated as one uncharged molecule in vacuum, in its lowest form found, whatever its form in a real solid, liquid or vapour. Molecules are chosen to fill series, and some have never been made.", "series": ["Loss of an alkene from NiPr2 in MH3(NiPr2), in the gas", "Loss of an alkene from X in GeH3X, in the gas", "Loss of an alkene from NiPr2 in Ge(NiPr2)Z3, in the gas"], "method": {"program": "The DFT code, in Gaussian basis sets, with all electrons and scalar relativity (X2C).", "structures": "Shapes, conformers and spins were searched with the learned potential OrbMol-v2. The lowest few of each spin were then relaxed in PBE0-D3(BJ), which also gave the harmonic vibrations. That used x2c-TZVPPall on C and H, and the energies' basis on other atoms.", "energies": "Single points on those structures, each with a search for lower electronic states, in x2c-TZVPPall (quadruple zeta from K on) with added diffuse functions, and with no counterpoise correction. Open shells are unrestricted, and so is a singlet where that lowers it. Each species has the spin that is lowest in ωB97M-V, which is the main method. ωB97M(2) is a double hybrid.", "CCSD(T)": "On restricted Hartree–Fock orbitals, in x2c-TZVPPall, plus MP2's change on going to x2c-QZVPPall with added diffuse functions. Hf to Hg instead have cc-pwCVTZ-PP and cc-pwCVQZ-PP, with core potentials. The valence is correlated, with any shells just under it, and the rest is frozen. It isn't extrapolated to a complete basis.", "thermal_terms": "An ideal gas at 1 bar, of rigid rotors with PBE0-D3(BJ)'s unscaled harmonic vibrations. The entropy of modes under about 100 cm⁻¹ is damped by Grimme's formula. Only one conformer counts, so entropies and free energies of floppy molecules are rough. All the methods share these terms, and the spin–orbit shift.", "charges_and_bond_orders": "Intrinsic charges and spin populations come from the DFT code's own form of intrinsic atomic orbitals, and bond orders are Wiberg–Mayer indices in similar orbitals.", "spin_orbit_coupling": "Only degenerate radicals' first-order lowering is counted, from their PBE0 orbitals, or for a free atom from the DFT code's built-in PBE atom."}, "check_against_measurements": "This kind of step is unchecked, as the check had no such case. On 16 measured enthalpies of reductive elimination (of H2, CH4, SiH4 or a halogen, mostly from groups 13 and 14), ωB97M-V is off by a mean of 11 kJ/mol (3.7%), and passes the marks that were set beforehand.", "check_of_the_search": "Of 139 random reactions that were searched again, with 2.5 times the effort and other random starts, 0 of 263 species and 2 of 32 saddles came out over 4 kJ/mol lower. The largest fall in a barrier was 41 kJ/mol (13%). The reaction enthalpies moved by a mean of 0.1 kJ/mol (0.04%). That leaves out 1 whose repeat hadn't ended.", "products_less_reactants": {"enthalpy_at_298_K_kJ_per_mol": {"ωB97M-V": 62.0, "PBE0-D3(BJ)": 70.0, "r²SCAN-D4": 60.8, "ωB97M(2)": 63.6, "CCSD(T)": 60.4}, "agreement": "The 5 values agree on its sign. They span 10 kJ/mol, or 16% of ωB97M-V's.", "its_parts_kJ_per_mol": {"ωB97M-V electronic energy": 71.5, "spin–orbit shift": 0.0, "PBE0-D3(BJ) zero-point energy": -11.9, "heating to 298 K": 2.4}, "PBE0-D3(BJ)_entropy_at_298_K_J_per_mol_K": 187, "ωB97M-V_Gibbs_energy_at_1_bar_kJ_per_mol": {"298 K": 6, "500 K": -33, "700 K": -71}, "D3(BJ)_dispersion's_part_of_PBE0's_value_kJ_per_mol": 19.6}, "barrier": {"path": "One step, in the reactant's spin, in which a hydrogen moves from the alkyl group's second carbon to the ligand's donor atom, whose bond to that group breaks. No other mechanism was searched, and one may be faster.", "search": "It's the lowest found in 24 tries with the learned potential OrbMol-v2, refined in PBE0-D3(BJ). Only the potential's own saddle, which lies close by, was followed downhill to both sides.", "check_against_measurements": "This kind of step is unchecked, as the check had no such case. A check on 9 measured activation energies (of β-hydride elimination from alkyls of B, Al and Ga, and of the decay of SiH4, Si2H6 and GeH4) missed its marks, as only 5 gave a saddle in PBE0. With ωB97M-V added for such saddles, 9 of the same cases give one, and ωB97M-V is off by a mean of 10 kJ/mol (6.3%), and most on Si2H6, whose saddle lies under its products. Its changes between like molecules are 83% off, and too few are clear for a verdict.", "from_the_separate_reactants_to_the_saddle_without_tunnelling": {"enthalpy_at_298_K_kJ_per_mol": {"ωB97M-V": 265.7, "PBE0-D3(BJ)": 258.3, "r²SCAN-D4": 251.4, "ωB97M(2)": 266.6, "CCSD(T)": 265.0}, "agreement": "The 5 values agree on its sign. They span 15 kJ/mol, or 6% of ωB97M-V's.", "its_parts_kJ_per_mol": {"ωB97M-V electronic energy": 281.5, "spin–orbit shift": 0.0, "PBE0-D3(BJ) zero-point energy": -15.2, "heating to 298 K": -0.5}, "PBE0-D3(BJ)_entropy_at_298_K_J_per_mol_K": -5, "ωB97M-V_Gibbs_energy_at_1_bar_kJ_per_mol": {"298 K": 267, "500 K": 268, "700 K": 268}, "D3(BJ)_dispersion's_part_of_PBE0's_value_kJ_per_mol": -1.6}, "saddle_in_PBE0-D3(BJ)": {"imaginary_wavenumber_cm⁻¹": 1020, "breaking": [{"bond": "C–H", "length_Å": 1.707, "order": 0.28}, {"bond": "N–C", "length_Å": 1.607, "order": 0.8}], "forming": [{"bond": "N–H", "length_Å": 1.138, "order": 0.58}], "moving_hydrogen's_intrinsic_charge_e": 0.29, "centre's_intrinsic_charge_e": 0.56, "atoms_Å": "Ge 0.000 0.000 0.000; H -0.013 -1.514 0.171; H -0.925 0.422 -1.135; H 1.418 0.497 -0.223; C -0.093 3.077 0.499; C -0.685 2.414 1.720; C 0.066 2.622 2.982; N -0.572 0.814 1.625; C -1.719 0.177 2.323; C -1.334 -1.173 2.897; C -2.957 0.099 1.451; H -0.532 2.744 -0.446; H 0.988 2.925 0.462; H -0.265 4.151 0.581; H -1.762 2.599 1.760; H 0.908 3.306 2.891; H -0.541 2.855 3.855; H 0.198 1.009 2.440; H -1.913 0.848 3.167; H -0.444 -1.086 3.521; H -1.143 -1.912 2.117; H -2.149 -1.551 3.517; H -3.808 -0.244 2.042; H -2.822 -0.610 0.629; H -3.213 1.069 1.023"}}, "rates": {"method": "Transition-state theory for this one path, with no tunnelling or recrossing. It's capped where the step or its reverse would outrun the collisions of hard spheres 5 Å across. It's the forward rate alone, in the high-pressure limit, so a small molecule at a reactor's pressure can be far slower, and a surface far faster. The rates aren't checked against measurements, and an error of 10 kJ/mol changes one 8-fold at 300 °C. The methods share their entropies, whose error can be tenfold too, and isn't in the spread.", "200 °C": {"log10_of_the_rate_per_s": {"ωB97M-V": -16.6, "PBE0-D3(BJ)": -15.7, "r²SCAN-D4": -15.0, "ωB97M(2)": -16.7, "CCSD(T)": -16.5}, "spread_across_methods_in_powers_of_ten": 1.7, "in_ωB97M-V": {"set_by": "the saddle", "ΔH_kJ_per_mol": 266, "log10_of_the_prefactor_of_exp(−ΔH/RT)_per_s": 12.8}}, "300 °C": {"log10_of_the_rate_per_s": {"ωB97M-V": -11.3, "PBE0-D3(BJ)": -10.7, "r²SCAN-D4": -10.0, "ωB97M(2)": -11.4, "CCSD(T)": -11.3}, "spread_across_methods_in_powers_of_ten": 1.4, "in_ωB97M-V": {"set_by": "the saddle", "ΔH_kJ_per_mol": 266, "log10_of_the_prefactor_of_exp(−ΔH/RT)_per_s": 12.9}}, "400 °C": {"log10_of_the_rate_per_s": {"ωB97M-V": -7.6, "PBE0-D3(BJ)": -7.1, "r²SCAN-D4": -6.5, "ωB97M(2)": -7.7, "CCSD(T)": -7.6}, "spread_across_methods_in_powers_of_ten": 1.2, "in_ωB97M-V": {"set_by": "the saddle", "ΔH_kJ_per_mol": 266, "log10_of_the_prefactor_of_exp(−ΔH/RT)_per_s": 13.0}}}, "species": [{"species": "GeH3(NiPr2)", "name": "(diisopropylamino)germane", "formula": "C6H17GeN", "spin": "singlet", "starts_relaxed": {"by the learned potential": 32, "by DFT, until clearly higher": 3}, "in_PBE0-D3(BJ)": {"bonds_to_the_centre": [{"ligand": "H", "count": 2, "distances_Å": {"Ge–H": 1.527}, "bond_order": 0.95, "relaxed_force_constant_N_per_m": 268, "ligand's_intrinsic_charge_e": -0.09}, {"ligand": "H", "count": 1, "distances_Å": {"Ge–H": 1.541}, "bond_order": 0.91, "relaxed_force_constant_N_per_m": 250, "ligand's_intrinsic_charge_e": -0.13}, {"ligand": "NiPr2", "count": 1, "distances_Å": {"Ge–N": 1.83}, "bond_order": 0.9, "relaxed_force_constant_N_per_m": 332, "ligand's_intrinsic_charge_e": -0.29}], "angles_degrees": {"H–Ge–H": [108, 109, 111], "H–Ge–N": [106, 109, 114]}, "centre's_charge_e": {"intrinsic": 0.6, "Bader": 1.6}, "dipole_moment_D": 0.75, "highest_filled_level_eV": -5.97, "orbital_gap_eV": 5.73, "zero_point_energy_kJ_per_mol": 572.9, "entropy_at_298_K_J_per_mol_K": 444, "strongest_harmonic_infrared_bands_[cm⁻¹,km/mol]": [[844, 158], [1232, 128], [2076, 159], [2156, 123], [3120, 139]], "atoms_Å": "Ge 0.000 0.000 0.000; H -0.128 -1.521 0.061; H -0.209 0.445 -1.461; H 1.388 0.452 0.453; C -1.226 2.440 2.974; C -0.985 2.158 1.496; C -1.793 3.107 0.614; N -1.181 0.747 1.181; C -2.533 0.213 1.308; C -2.547 -1.026 2.194; C -3.207 -0.067 -0.031; H -0.606 1.789 3.591; H -2.271 2.275 3.250; H -0.987 3.479 3.211; H 0.075 2.364 1.307; H -2.866 2.974 0.770; H -1.555 4.148 0.844; H -1.580 2.934 -0.443; H -3.128 0.980 1.813; H -2.122 -0.799 3.172; H -1.952 -1.826 1.747; H -3.564 -1.401 2.331; H -4.239 -0.394 0.113; H -2.688 -0.864 -0.571; H -3.213 0.821 -0.664"}}, {"species": "GeH3(NHiPr)", "name": "(isopropylamino)germane", "formula": "C3H11GeN", "spin": "singlet", "starts_relaxed": {"by the learned potential": 24, "by DFT, until clearly higher": 3}, "in_PBE0-D3(BJ)": {"bonds_to_the_centre": [{"ligand": "H", "count": 2, "distances_Å": {"Ge–H": 1.528}, "bond_order": 0.96, "relaxed_force_constant_N_per_m": 270, "ligand's_intrinsic_charge_e": -0.09}, {"ligand": "H", "count": 1, "distances_Å": {"Ge–H": 1.539}, "bond_order": 0.92, "relaxed_force_constant_N_per_m": 253, "ligand's_intrinsic_charge_e": -0.12}, {"ligand": "NHiPr", "count": 1, "distances_Å": {"Ge–N": 1.838}, "bond_order": 0.91, "relaxed_force_constant_N_per_m": 319, "ligand's_intrinsic_charge_e": -0.31}], "angles_degrees": {"H–Ge–H": [109, 110], "H–Ge–N": [106, 110, 112]}, "centre's_charge_e": {"intrinsic": 0.62, "Bader": 1.59}, "dipole_moment_D": 0.87, "highest_filled_level_eV": -6.67, "orbital_gap_eV": 6.42, "zero_point_energy_kJ_per_mol": 351.6, "entropy_at_298_K_J_per_mol_K": 367, "strongest_harmonic_infrared_bands_[cm⁻¹,km/mol]": [[554, 59], [843, 154], [871, 60], [2090, 146], [2155, 226]], "atoms_Å": "Ge 0.000 0.000 0.000; H -0.445 -0.557 -1.351; H 1.424 0.576 -0.108; H -0.942 1.113 0.455; C 0.493 -2.641 3.190; C 0.682 -1.342 2.426; C 0.231 -0.154 3.255; N -0.082 -1.402 1.185; H -0.562 -2.782 3.437; H 1.071 -2.635 4.116; H 0.821 -3.498 2.596; H 1.760 -1.221 2.228; H -0.836 -0.232 3.476; H 0.783 -0.112 4.196; H 0.400 0.792 2.735; H 0.072 -2.282 0.712"}}, {"species": "propene", "name": "propene", "formula": "C3H6", "smiles": "C=CC", "spin": "singlet"}], "run_times": ["search over shapes, conformers and spins, with the learned potential OrbMol-v2, 3 runs (9 to 25 atoms): 18 to 197 s each on 4 vCPUs (AMD EPYC).", "PBE0-D3(BJ) relaxations and vibrations, in the DFT code, 2 runs (16 to 25 atoms): 178 to 376 s each on 8 vCPUs (AMD EPYC).", "single points in four functionals, with PBE0's charges and bond orders, in the DFT code, 3 runs (16 to 25 atoms): 79 to 188 s each on 8 vCPUs (AMD EPYC).", "PBE0-D3(BJ) relaxations and vibrations, in the DFT code (9 atoms): 12 s on 4 vCPUs (AMD EPYC).", "single points in four functionals, with PBE0's charges and bond orders, in the DFT code (9 atoms): 27 s on 4 vCPUs (AMD EPYC).", "CCSD(T) in a triple-zeta basis, and MP2 in a quadruple-zeta one, in the DFT code, 2 runs (25 atoms): 498 to 533 s each on 32 vCPUs (AMD EPYC).", "CCSD(T) in a triple-zeta basis, and MP2 in a quadruple-zeta one, in the DFT code (16 atoms): 94 s on 16 vCPUs (AMD EPYC).", "CCSD(T) in a triple-zeta basis, and MP2 in a quadruple-zeta one, in the DFT code (9 atoms): 7 s on 8 vCPUs (AMD EPYC).", "search for the saddle point, with the learned potential OrbMol-v2 (25 atoms): 586 s on 4 vCPUs (AMD EPYC).", "PBE0-D3(BJ) saddle search and vibrations, in the DFT code (25 atoms): 225 s on 8 vCPUs (AMD EPYC)."]}